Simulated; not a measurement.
{"formula": "ScNiRhGa", "space_group": "F-43m", "property": "magnetic ground state among collinear orders", "method": {"name": "r²SCAN", "program": "dft", "known_error": "On metals of V to Ni other than oxides and halides in our tests, it told rightly whether a magnet has a net moment or is an antiferromagnet in 82 of 96, made strong magnets' net moments 14% too large on average, and gave moments to 13 of 22 that have no magnetic order. Its competing phases and elements may have used any of our builds. Put on one zero, their energies agreed within 0.13 meV per atom in nine of ten, but about one magnetic run in fifty ended in another state."}, "notes": ["The moments are spins alone, and a site's is that within a sphere whose radius is about 0.4 of its atom's shortest bond.", "Moments that are too large can reverse the polarisation's sign, as they do in iron.", "In our tests r²SCAN made most magnetic metals' net moments too large, a few by over half. A weak moment can be several times too large, and even a large one may not be real."], "caution": "Some of these results are doubtful; see the notes after them.", "structure": {"cell": {"a": 6.114}, "sites": [["Sc", "4a", 0, 0, 0], ["Ni", "4c", 0.25, 0.25, 0.25], ["Rh", "4d", 0.75, 0.75, 0.75], ["Ga", "4b", 0.5, 0.5, 0.5]], "relaxed_in": "r²SCAN", "starting_structure": "a calculated one from the Open Quantum Materials Database"}, "values": {"magnetic_order": "ferromagnetic", "kind_of_order_is_decided_in_this_method": false, "net_moment_μB_per_formula_unit": 0.65, "magnetisation_T": 0.13, "site_moments_μB": {"Ni": 0.43, "Rh": 0.23}, "spin_polarisation_at_fermi_level_percent": -15, "list_of_orders": [{"order": "parallel spins", "energy_meV_per_magnetic_atom": 0}, {"order": "no moments", "energy_meV_per_magnetic_atom": 4.1}]}, "ground_state": {"method": "r²SCAN", "program": "dft", "energy_above_hull_meV_per_atom": 72}, "notes_on_the_results": {"notes": ["By their coarse meshes of k-points, the list's energies can be several meV off.", "The polarisation is averaged over about 0.1 eV, and is negative since it favours the minority spin.", "The magnetic order is undecided, since the lowest states are too close to rank with confidence. One of them has no moments, and the values are for another. DFT often gives a metal weak moments that the real one lacks, so this one's may not be real.", "This is the lowest state found from seven collinear starts. The list's distances and energies, per Ni or Rh atom, are from rougher runs with fewer k-points, on the structure relaxed from parallel spins. With the two compared states relaxed and with the full k-points, the best other state lies 3.0 meV per Ni or Rh atom higher."]}}